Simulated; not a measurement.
{"formula": "KAg2UCl8", "space_group": "P-1", "property": "band gap", "method": {"name": "HSE06, without phonons or spin–orbit coupling", "program": "dft", "known_error": "We have no test on such magnets, and in our tests on four magnetic dioxides of actinides HSE06 missed the measured gap by 0.3 eV on average."}, "notes": ["Spin–orbit coupling, which is left out, splits a partly filled f shell, and may change this gap markedly.", "Coordinates of k are in the reciprocal axes of the conventional cell.", "The remaining notes are on the crystal's structure and ground state.", "The ground state's moments on uranium are the spins alone, without the orbital moments that spin–orbit coupling brings. The real moments on uranium, and their order, may be quite different, or they may vanish.", "r²SCAN+U can choose the wrong magnetic order, or give one to a crystal that really has none."], "caution": "The crystal's structure or ground state is in some doubt; see the notes after the results.", "structure": {"cell": {"a": 6.298, "b": 6.958, "c": 9.175, "alpha": 110.11, "beta": 92.49, "gamma": 97.95}, "sites": [["K", "1a", 0, 0, 0], ["Ag", "2i", 0.4687, 0.3321, 0.8157], ["U", "1b", 0, 0, 0.5], ["Cl", "2i", 0.1012, 0.7505, 0.2429], ["Cl", "2i", 0.1572, 0.8053, 0.6525], ["Cl", "2i", 0.3583, 0.2396, 0.5298], ["Cl", "2i", 0.4481, 0.2652, 0.0645]], "relaxed_in": "r²SCAN+U (U = 1 eV on uranium)", "starting_structure": "a calculated one from the Alexandria database"}, "values": {"band_gap_eV": 1.6, "gap_type": "direct", "valence_top_at": "zone-boundary point k = (0, 0, 0.5)", "conduction_bottom_at": "zone-boundary point k = (0, 0, 0.5)", "least_direct_gap_eV": 1.6, "band_gap_with_spin_orbit_eV": null, "sizes_of_the_largest_moments_within_atomic_spheres_μB": {"U": 1.07}}, "ground_state": {"method": "r²SCAN+U", "program": "dft", "energy_above_hull_meV_per_atom": 64, "band_gap_eV": 0.58, "band_gap_with_spin_orbit_eV": 0.49, "magnetic_order": "ferromagnetic", "kind_of_order_is_decided_in_this_method": false}, "notes_on_the_results": {"notes": ["Both edges belong to the majority spin.", "HSE06 with spin–orbit coupling isn't set up here for magnets. The change that the coupling makes in r²SCAN+U would leave a gap of 1.51 eV, but what it does to this partly filled shell there needn't hold in HSE06.", "The remaining notes are on the crystal's structure and ground state.", "The magnetic order is undecided, since the lowest states are too close to rank with confidence.", "The gap depends on the order: in r²SCAN+U and on the same k-points, another state, with opposed spins and no net moment, has a gap that is 0.05 eV wider."]}, "run_times": {"this_property": ["HSE06 single point with band energies, 2 runs (12 atoms, 24 k-points, bands at 5 k-points, spin-polarised): 6.0 to 7.8 min each on 16 vCPUs (Intel Xeon).", "PBEsol+U single point, 2 runs (12 atoms, 12 k-points, spin-polarised): 24 to 32 s each on 4 vCPUs (Intel Xeon).", "PBEsol+U search for the lowest filling of the orbitals (12 atoms, 12 k-points, spin-polarised, light settings): 3.6 min on 4 vCPUs (Intel Xeon).", "Together these used 4.0 vCPU-hours."]}}